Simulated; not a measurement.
{"formula": "La2W2O9", "space_group": "P-1", "property": "a calculation that gave no result", "of": {"calculation": "a search for hops in a learned potential", "settings": {"ion": "O", "by": "interstitial"}}, "method": {"name": "a search for hops in a learned potential, for the crystal as relaxed in r²SCAN", "program": "UPET 0.3.1, and the DFT code"}, "notes": ["The remaining notes are on the crystal's structure and ground state.", "In a wide-gap oxide of Ti, V, Nb, Ta, Mo or W, the gap in r²SCAN is typically 0 to 15% below the measured edge of absorption, by our tests."], "structure": {"cell": {"a": 7.048, "b": 7.292, "c": 7.304, "alpha": 70.42, "beta": 83.41, "gamma": 84.98}, "sites": [["La", "2i", 0.124, 0.4123, 0.2708], ["La", "2i", 0.3427, 0.8486, 0.742], ["W", "2i", 0.2219, 0.9385, 0.2711], ["W", "2i", 0.3435, 0.3543, 0.7971], ["O", "2i", 0.0091, 0.0955, 0.2288], ["O", "2i", 0.1581, 0.7459, 0.4909], ["O", "2i", 0.1545, 0.354, 0.65], ["O", "2i", 0.1818, 0.5282, 0.9038], ["O", "2i", 0.2275, 0.8181, 0.0887], ["O", "2i", 0.3127, 0.0899, 0.4166], ["O", "2i", 0.3564, 0.1973, 0.0544], ["O", "2i", 0.4786, 0.4649, 0.292], ["O", "2i", 0.4873, 0.1542, 0.7233]], "relaxed_in": "r²SCAN", "starting_structure": "a measured one from the Crystallography Open Database"}, "ground_state": {"method": "r²SCAN", "program": "dft", "energy_above_hull_meV_per_atom": 0, "magnetic_order": "none"}, "notes_on_the_results": {"notes": ["No barrier is given for interstitial O, since the search in the learned potential failed to reach the saddle of a hop that may decide the barrier, and a second search, in PET-OMat, gave no sound path either. So DFT had no sound path to calculate. The search ran in the learned potential PET-MAD, in a supercell of 52 atoms that repeats every 8.4 Å, with the crystal's lattice held. The interstitial and its saddles were then relaxed again in a cell of 312 atoms (16.2 Å), whose energies are given. The potential has no notion of charge. The interstitial can rest in several forms. Form A is a pair of O atoms 1.48 Å apart that share one O5 site. Form B, which is 0.02 eV higher, is at (0.13, 0.21, 0.77), with 1 W at 2.04 Å and 1 O at 1.49 Å. Form C, which is 0.09 eV higher, is at (0.45, 0.49, 0.16), with 1 W at 2.16 Å and 1 O at 1.49 Å. Form D, which is as low, is at (0.18, 0.93, 0.02), with 1 W at 1.98 Å and 1 O at 1.46 Å. Form E, which is 1.18 eV lower, is at (0.21, 0.08, 0.93), with 2 W at 1.95 to 2.14 Å, 1 La at 2.37 Å and 5 O at 2.31 to 2.62 Å. Form F, which is 0.27 eV higher, is a pair of O atoms 2.59 Å apart that share one O7 site. Form H, which is 0.41 eV higher, is a pair of O atoms 2.31 Å apart that share one O7 site. Form G is 0.36 eV higher. Energies are counted from the interstitial's lowest form. The interstitial's lowest hops are one from form A to form D, of 0.86 Å, with its saddle at 1.36 eV (0.18 in the smaller cell); one from form B to form C, in which 2 atoms move together, by 2.85 and 2.73 Å, at 1.40 eV in the smaller cell; one from form E to form F, in which 2 atoms move together, by 1.93 and 1.20 Å, at 1.45 eV in the smaller cell; one from form D to form F, in which 2 atoms move, but not in step, by 1.93 and 1.80 Å, at 1.45 eV in the smaller cell; one from form D to form F, in which 3 atoms move together, by 2.90, 0.87 and 0.79 Å, at 1.45 eV in the smaller cell. A saddle that is given only for the smaller cell couldn't be followed into the larger. Of 80 candidate hops, 13 were followed to a saddle. As the potential relaxes them, without DFT, the hops that it followed to a saddle cross the crystal along b at 1.45 eV, which is at best an upper limit. That figure doesn't count as a value. Halfway along, and roughly relaxed by the potential in the smaller cell, 3 hops whose saddles weren't reached lie at 0.14 eV, 0.15 eV and 0.41 eV. The search broke down there, so that is no result. Their bands had their highest images at 29.07 eV, 9.32 eV and 1.60 eV when given up, which is no result either. The search was then repeated with PET-OMat as the potential. As the potential relaxes them, without DFT, the hops that it followed to a saddle cross the crystal along a at 0.93 eV, which fails a check and may be far off. That figure doesn't count as a value. Halfway along, and roughly relaxed by the potential in the smaller cell, one hop whose saddle wasn't reached lies at 0.30 eV. The search broke down there, so that is no result. Every barrier, place, length and energy here, but the perfect crystal's, comes from structures that the learned potential relaxed and DFT didn't. Fixed settings of the search for hops, unless a run says otherwise: BFGS relaxes the defect's forms to 0.015 eV/Å or for 150 steps, whichever comes first. Each hop is first relaxed halfway along, in up to 5 of the roomiest ways past the atoms in between. Only hops that may bear on a barrier, and a few more, get a band, by one of those ways. Another way gets one only if its middle lies below that band's top, so a lower way can be missed. A band starts with 5 to 9 images between its ends, and has springs of 1 eV/Å² and the improved tangent. FIRE moves it to 0.3 eV/Å or for 25 steps, and then, with its top image climbing and looser limits for the others, to 0.04 eV/Å or for 80 steps. A band that passes a resting place is split there. A top image that hasn't settled is then moved on its own, by BFGS. A hop is given up if its ends relax to other places, if over 0.12 eV/Å is left on its top image, or if an atom jumps over 2.2 Å between images. In a larger cell BFGS relaxes each form and saddle to 0.01 eV/Å or for 110 steps, with a saddle kept from moving along its unstable mode, or along its band if none is found. It counts as lost there if its fastest atom's distance to one of its 4 nearest neighbours changes by over 0.3 Å. Any band still running 120 minutes into the search is stopped, and so is any relaxation at 180 minutes. Fixed settings of the denser bands in PET-MAD: up to 12 hops that still have no saddle, and may decide the easiest path or the barrier that was asked for, get such bands from two starts, and keep the lower. Those have 7 to 35 images between their ends, whatever number the run has set, and springs of 5 eV/Å². FIRE moves them whole for up to 250 steps, and only then do their top images climb, by BFGS. They are given up 220 minutes into the search, and in this potential the search's other two limits on time are 180 minutes longer than usual. Within one search, any second potential only recalculates the energies, with no atom moved, and its figures aren't given here."]}, "run_times": {"this_calculation": ["The learned potential PET-MAD, relaxations and nudged elastic bands for an interstitial's hops, then single points of the smaller cell in PET-OMat (53 atoms, at least 13 paths, minima and saddles relaxed again with 313 atoms): 5.2 h on 16 vCPUs (AMD EPYC).", "The learned potential PET-OMat, relaxations and nudged elastic bands for an interstitial's hops, then single points of the smaller cell in PET-MAD (53 atoms, at least 29 paths, minima and saddles relaxed again with 313 atoms): 4.0 h on 16 vCPUs (AMD EPYC).", "Together these used 146 vCPU-hours."]}}